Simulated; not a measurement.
{"formula": "CoGe", "space_group": "P6/mmm", "property": "Bader charges", "method": {"name": "r²SCAN, with Bader's analysis of the density", "program": "our DFT code", "known_error": "In our tests on over 100 crystals, our DFT code's and VASP's mean charges of an element differed by 0.01 e in the median, and by about 0.3 e at most, in perchlorates, where our DFT code's match a calculation with all the electrons."}, "notes": ["Sites are numbered by element in the order of the structure's list, and are given only where an element's atoms differ by 0.05 e or more.", "A Bader charge is not an oxidation state: in a salt it's usually smaller, and in an alloy it also counts how the atoms share the space.", "Our own script averages the atoms' charges, and gives any maximum of the density on a bond between two like atoms of a non-metal or metalloid to those atoms.", "Electrons between the atoms, as in an electride, count as an atom's unless the density has a maximum there.", "The remaining notes are on the crystal's structure and ground state.", "r²SCAN puts the magnetic metals Cr, Fe and Co too low in energy beside many of their compounds, so one that has been made can seem unstable, most of all where that element is among its competing phases."], "caution": "The crystal's structure or ground state is in some doubt; see the notes after the results.", "structure": {"cell": {"a": 4.929, "c": 3.838}, "sites": [["Co", "3f", 0.5, 0, 0], ["Ge", "1a", 0, 0, 0], ["Ge", "2d", "1/3", "2/3", 0.5]], "relaxed_in": "r²SCAN", "starting_structure": "a calculated one from the Alexandria database"}, "values": {"mean_charges_e": {"Co": -0.16, "Ge": 0.16}, "charges_of_unlike_sites_e": {"Ge1": 0.2, "Ge2": 0.14}, "mean_basin_volumes_Å3": {"Co": 11.1, "Ge": 15.8}}, "ground_state": {"method": "r²SCAN", "program": "our DFT code", "energy_above_hull_meV_per_atom": 42, "magnetic_order": "none"}, "notes_on_the_results": {"notes": ["The remaining notes are on the crystal's structure and ground state.", "The crystal lies 42 meV per atom above another structure of this formula, one built by analogy with a form of NiGe, in space group Pnma."]}, "run_times": {"this_property": ["Our DFT code, r²SCAN single point with Bader charges (6 atoms, 1,300 k-points): 15 s on 4 vCPUs (AMD EPYC)."]}}